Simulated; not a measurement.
{"formula": "TlReF6", "space_group": "R-3m", "property": "effective masses", "method": {"name": "r²SCAN without spin–orbit coupling or phonons, as the bare bands' conductivity masses, averaged over each edge's carriers at 300 K", "program": "The DFT code and BoltzTraP2 26.3.1"}, "notes": ["A carrier's mass is the harmonic mean over directions.", "The distance to the next band is the least at one k-point, among the states within 0.1 eV of the edge.", "A density-of-states mass is that of one band with both spins which would hold as many carriers.", "The moments are held in their order, which a real crystal may have lost at 300 K. Another order, even of nearly the same energy, can halve or double a heavy mass.", "Coordinates of k are in the reciprocal axes of the conventional cell.", "The remaining notes are on the crystal's structure and ground state.", "With spin–orbit coupling a gap in r²SCAN is usually too narrow, so it needn't be nearer the real one than the gap without.", "The magnetic orders were compared without spin–orbit coupling, which is strong on Re, and can change which is lowest.", "r²SCAN can choose the wrong magnetic order, or give one to a crystal that really has none."], "caution": "Some of these results are doubtful; see the notes after them.", "values": {"electron_mass_mₑ": 10, "electron_masses_by_direction_mₑ": {"in the ab plane": 9.8, "along c": 11}, "electron_density_of_states_mass_mₑ": 4.7, "effective_density_of_conduction_states_at_300_K_per_cm3": 2.6e+20, "conduction_bottom_at": "Γ", "distance_to_the_next_conduction_band_of_its_spin_eV": 2.87, "distance_to_the_conduction_bottom_of_the_other_spin_eV": 0.85, "hole_mass_mₑ": 8.3, "hole_masses_by_direction_mₑ": {"in the ab plane": 6.9, "along c": 14}, "hole_density_of_states_mass_mₑ": 12, "effective_density_of_valence_states_at_300_K_per_cm3": 1e+21, "valence_top_at": "zone-boundary point k = (0, 0.5, 1)", "distance_to_the_next_valence_band_of_its_spin_eV": 0.01, "distance_to_the_valence_top_of_the_other_spin_eV": 2.73}, "structure": {"cell": {"a": 5.504, "c": 15.548}, "sites": [["Tl", "3a", 0, 0, 0], ["Re", "3b", 0, 0, 0.5], ["F", "18h", 0.1588, 0.8412, 0.427]], "relaxed_in": "r²SCAN", "starting_structure": "a calculated one from the Alexandria database"}, "ground_state": {"method": "r²SCAN", "program": "dft", "energy_above_hull_meV_per_atom": 23, "magnetic_order": "ferromagnetic", "kind_of_order_is_decided_in_this_method": false}, "notes_on_the_results": {"notes": ["Spin–orbit coupling, which is left out, takes much of r²SCAN's gap, so the real masses may be far from these, and even several times lighter.", "HSE06 puts the valence top near k = (0.3, 0.39, 0.5), so the holes' masses may differ from these.", "The gap of these bands, 0.36 eV, is well under HSE06's, 1.81, so their edges may be other states than the real ones, or have other shapes.", "The remaining notes are on the crystal's structure and ground state.", "The crystal lies 23 meV per atom above another structure of this formula, one from Alexandria in space group R-3m too but with its atoms arranged differently.", "The magnetic order is undecided, since the lowest states are too close to rank with confidence.", "The gap depends on the order: in r²SCAN and on the same k-points, another state, with opposed spins and no net moment, has a gap that is 0.09 eV wider.", "Without a U, the gap in r²SCAN of a compound with moments on an open d shell can be several times too narrow."], "on_the_method": {"known_error": "We have no test on magnets or on bands as narrow as its electrons' and holes', whose masses depend strongly on the functional, and whose real carriers often hop as small polarons."}}, "run_times": {"this_property": ["r²SCAN single point with band energies, 4 runs (8 atoms, 400 k-points, spin-polarised): from 8 s (bands at 49 k-points) to 21 s (bands at 320 k-points) on 16 vCPUs (Intel Xeon), summing to 61 s.", "BoltzTraP2, band interpolation and Boltzmann transport (8 atoms, 3 bands, 235 irreducible k-points): 3 s on 4 vCPUs (AMD EPYC).", "Together these used 16 vCPU-minutes."]}}